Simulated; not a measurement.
{"formula": "LiNb3O8", "space_group": "Cmcm", "property": "infrared spectrum", "method": {"name": "r²SCAN, from the harmonic vibrations at Γ and the Born charges", "program": "dft", "known_error": "In our tests of r²SCAN on 200 measured infrared and Raman lines of 41 crystals, half of the frequencies were within 1.6% and nine in ten within 7%, soft ones worst, but no intensity was compared with a measurement."}, "notes": ["By symmetry, the optical modes are 12Ag + 8B1g + 4B2g + 12B3g, seen in Raman spectra alone; 11B1u + 11B2u + 7B3u, seen in infrared spectra alone; and 4Au, seen in neither.", "Only a few kinds of bond are examined in naming a mode's motion, so it may also stretch others.", "The lines are at their harmonic, transverse frequencies. Stability away from Γ wasn't calculated. Intensities are areas, averaged over directions and for a mole of the formula as it's written. A relative one has the largest as 100, and is null where symmetry forbids the line. Brackets give the direction of the field that is absorbed. Only the main shares of the kinetic energy are given.", "The remaining notes are on the crystal's structure and ground state.", "In a wide-gap oxide of Ti, V, Nb, Ta, Mo or W, the gap in r²SCAN is typically 0 to 15% below the measured edge of absorption, by our tests."], "structure": {"cell": {"a": 3.804, "b": 20.675, "c": 8.832}, "sites": [["Li", "4c", 0, 0.0139, 0.25], ["Nb", "4c", 0, 0.2596, 0.25], ["Nb", "8f", 0, 0.1274, 0.5562], ["O", "4c", 0, 0.788, 0.25], ["O", "4c", 0, 0.9208, 0.25], ["O", "8f", 0, 0.0645, 0.0746], ["O", "8f", 0, 0.2039, 0.0919], ["O", "8f", 0, 0.3469, 0.0909]], "relaxed_in": "r²SCAN", "starting_structure": "a guess, made by putting other elements into another crystal's structure, and relaxing or resizing it with learned potentials"}, "values": {"infrared_active_lines": 29, "strongest_line_cm-1": 497, "its_intensity_km_per_mol": 4617, "total_intensity_km_per_mol": 16520, "highest_polar_longitudinal_frequency_cm-1": 1021, "lines": [{"frequency_cm-1": 56, "symmetry": "B1g", "relative_intensity": null, "raman_active": true, "kinetic_energy": "Nb 72%, O 26%"}, {"frequency_cm-1": 74, "symmetry": "B2g", "relative_intensity": null, "raman_active": true, "kinetic_energy": "Nb 66%, O 34%"}, {"frequency_cm-1": 80, "symmetry": "Au", "relative_intensity": null, "raman_active": false, "kinetic_energy": "Nb 69%, O 31%"}, {"frequency_cm-1": 83, "symmetry": "B1u (∥ c)", "relative_intensity": 0, "raman_active": false, "kinetic_energy": "O 77%, Nb 23%"}, {"frequency_cm-1": 84, "symmetry": "B3g", "relative_intensity": null, "raman_active": true, "kinetic_energy": "Nb 85%, O 15%"}, {"frequency_cm-1": 104, "symmetry": "B3g", "relative_intensity": null, "raman_active": true, "kinetic_energy": "Nb 70%, O 25%"}, {"frequency_cm-1": 115, "symmetry": "B3u (∥ a)", "relative_intensity": 2, "raman_active": false, "kinetic_energy": "Li 64%, O 21%"}, {"frequency_cm-1": 120, "symmetry": "B1g", "relative_intensity": null, "raman_active": true, "kinetic_energy": "Li 87%"}, {"frequency_cm-1": 131, "symmetry": "B3u (∥ a)", "relative_intensity": 2, "raman_active": false, "kinetic_energy": "Nb 52%, Li 27%, O 21%"}, {"frequency_cm-1": 144, "symmetry": "B1g", "relative_intensity": null, "raman_active": true, "kinetic_energy": "Nb 81%, O 16%"}, {"frequency_cm-1": 150, "symmetry": "B3g", "relative_intensity": null, "raman_active": true, "kinetic_energy": "O 82%, Nb 18%"}, {"frequency_cm-1": 161, "symmetry": "B1u (∥ c)", "relative_intensity": 0, "raman_active": false, "kinetic_energy": "Nb 68%, O 30%"}, {"frequency_cm-1": 162, "symmetry": "Ag", "relative_intensity": null, "raman_active": true, "kinetic_energy": "Nb 77%, O 21%"}, {"frequency_cm-1": 172, "symmetry": "Ag", "relative_intensity": null, "raman_active": true, "kinetic_energy": "Nb 72%, O 27%"}, {"frequency_cm-1": 188, "symmetry": "B2g", "relative_intensity": null, "raman_active": true, "kinetic_energy": "O 73%, Nb 27%"}, {"frequency_cm-1": 188, "symmetry": "B1g", "relative_intensity": null, "raman_active": true, "kinetic_energy": "O 81%"}, {"frequency_cm-1": 194, "symmetry": "B3u (∥ a)", "relative_intensity": 2, "raman_active": false, "kinetic_energy": "O 66%, Nb 32%"}, {"frequency_cm-1": 195, "symmetry": "Au", "relative_intensity": null, "raman_active": false, "kinetic_energy": "O 76%, Nb 24%"}, {"frequency_cm-1": 218, "symmetry": "B1u (∥ c)", "relative_intensity": 35, "raman_active": false, "kinetic_energy": "Nb 59%, O 40%"}, {"frequency_cm-1": 220, "symmetry": "B2u (∥ b)", "relative_intensity": 2, "raman_active": false, "kinetic_energy": "O 66%, Nb 34%"}, {"frequency_cm-1": 227, "symmetry": "B2u (∥ b)", "relative_intensity": 0, "raman_active": false, "kinetic_energy": "O 52%, Nb 47%"}, {"frequency_cm-1": 229, "symmetry": "Ag", "relative_intensity": null, "raman_active": true, "kinetic_energy": "O 51%, Nb 46%"}, {"frequency_cm-1": 236, "symmetry": "Au", "relative_intensity": null, "raman_active": false, "kinetic_energy": "O 97%"}, {"frequency_cm-1": 239, "symmetry": "B1g", "relative_intensity": null, "raman_active": true, "kinetic_energy": "O 81%, Nb 18%"}, {"frequency_cm-1": 242, "symmetry": "B3g", "relative_intensity": null, "raman_active": true, "kinetic_energy": "O 76%, Nb 21%"}, {"frequency_cm-1": 242, "symmetry": "B3u (∥ a)", "relative_intensity": 37, "raman_active": false, "kinetic_energy": "O 74%, Nb 22%"}, {"frequency_cm-1": 247, "symmetry": "B1u (∥ c)", "relative_intensity": 0, "raman_active": false, "kinetic_energy": "O 97%"}, {"frequency_cm-1": 250, "symmetry": "B2g", "relative_intensity": null, "raman_active": true, "kinetic_energy": "O 96%"}, {"frequency_cm-1": 258, "symmetry": "B3g", "relative_intensity": null, "raman_active": true, "kinetic_energy": "O 59%, Nb 40%"}, {"frequency_cm-1": 266, "symmetry": "Ag", "relative_intensity": null, "raman_active": true, "kinetic_energy": "O 81%, Nb 19%"}, {"frequency_cm-1": 276, "symmetry": "B2u (∥ b)", "relative_intensity": 1, "raman_active": false, "kinetic_energy": "Nb 67%, O 30%"}, {"frequency_cm-1": 281, "symmetry": "B3g", "relative_intensity": null, "raman_active": true, "kinetic_energy": "O 98%"}, {"frequency_cm-1": 289, "symmetry": "B3u (∥ a)", "relative_intensity": 0, "raman_active": false, "kinetic_energy": "O 96%"}, {"frequency_cm-1": 290, "symmetry": "B1u (∥ c)", "relative_intensity": 2, "raman_active": false, "kinetic_energy": "O 97%"}, {"frequency_cm-1": 296, "symmetry": "B1g", "relative_intensity": null, "raman_active": true, "kinetic_energy": "O 96%"}, {"frequency_cm-1": 305, "symmetry": "B1u (∥ c)", "relative_intensity": 8, "raman_active": false, "kinetic_energy": "O 62%, Nb 38%"}, {"frequency_cm-1": 319, "symmetry": "B2u (∥ b)", "relative_intensity": 0, "raman_active": false, "kinetic_energy": "O 98%"}, {"frequency_cm-1": 322, "symmetry": "Ag", "relative_intensity": null, "raman_active": true, "kinetic_energy": "O 98%"}, {"frequency_cm-1": 324, "symmetry": "B3g", "relative_intensity": null, "raman_active": true, "kinetic_energy": "O 79%, Nb 21%"}, {"frequency_cm-1": 351, "symmetry": "Ag", "relative_intensity": null, "raman_active": true, "kinetic_energy": "O 90%"}, {"frequency_cm-1": 362, "symmetry": "B2u (∥ b)", "relative_intensity": 5, "raman_active": false, "kinetic_energy": "O 84%"}, {"frequency_cm-1": 420, "symmetry": "B1u (∥ c)", "relative_intensity": 0, "raman_active": false, "kinetic_energy": "O 92%"}, {"frequency_cm-1": 425, "symmetry": "B3g", "relative_intensity": null, "raman_active": true, "kinetic_energy": "O 95%"}, {"frequency_cm-1": 445, "symmetry": "B2u (∥ b)", "relative_intensity": 14, "raman_active": false, "kinetic_energy": "O 78%, Nb 17%"}, {"frequency_cm-1": 455, "symmetry": "Ag", "relative_intensity": null, "raman_active": true, "kinetic_energy": "O 83%"}, {"frequency_cm-1": 459, "symmetry": "Ag", "relative_intensity": null, "raman_active": true, "kinetic_energy": "O 63%, Li 31%"}, {"frequency_cm-1": 461, "symmetry": "B2u (∥ b)", "relative_intensity": 6, "raman_active": false, "kinetic_energy": "O 62%, Li 27%"}, {"frequency_cm-1": 484, "symmetry": "B1u (∥ c)", "relative_intensity": 5, "raman_active": false, "kinetic_energy": "Li 89%"}, {"frequency_cm-1": 489, "symmetry": "B3g", "relative_intensity": null, "raman_active": true, "kinetic_energy": "Li 76%, O 21%"}, {"frequency_cm-1": 490, "symmetry": "B1g", "relative_intensity": null, "raman_active": true, "kinetic_energy": "O 92%", "motion": "stretches Nb–O"}, {"frequency_cm-1": 497, "symmetry": "B3u (∥ a)", "relative_intensity": 100, "raman_active": false, "kinetic_energy": "O 93%", "motion": "stretches Nb–O"}, {"frequency_cm-1": 502, "symmetry": "Ag", "relative_intensity": null, "raman_active": true, "kinetic_energy": "Li 46%, O 27%, Nb 27%"}, {"frequency_cm-1": 524, "symmetry": "B2u (∥ b)", "relative_intensity": 2, "raman_active": false, "kinetic_energy": "O 55%, Li 27%, Nb 19%"}, {"frequency_cm-1": 549, "symmetry": "Au", "relative_intensity": null, "raman_active": false, "kinetic_energy": "O 96%", "motion": "stretches Nb–O"}, {"frequency_cm-1": 552, "symmetry": "B2g", "relative_intensity": null, "raman_active": true, "kinetic_energy": "O 96%", "motion": "stretches Nb–O"}, {"frequency_cm-1": 563, "symmetry": "Ag", "relative_intensity": null, "raman_active": true, "kinetic_energy": "O 77%"}, {"frequency_cm-1": 578, "symmetry": "B1u (∥ c)", "relative_intensity": 65, "raman_active": false, "kinetic_energy": "O 91%", "motion": "stretches Nb–O"}, {"frequency_cm-1": 589, "symmetry": "B2u (∥ b)", "relative_intensity": 5, "raman_active": false, "kinetic_energy": "O 65%, Li 27%"}, {"frequency_cm-1": 613, "symmetry": "B3g", "relative_intensity": null, "raman_active": true, "kinetic_energy": "O 78%", "motion": "stretches Nb–O"}, {"frequency_cm-1": 633, "symmetry": "B3u (∥ a)", "relative_intensity": 0, "raman_active": false, "kinetic_energy": "O 98%", "motion": "stretches Nb–O"}, {"frequency_cm-1": 637, "symmetry": "B1g", "relative_intensity": null, "raman_active": true, "kinetic_energy": "O 98%", "motion": "stretches Nb–O"}, {"frequency_cm-1": 792, "symmetry": "B1u (∥ c)", "relative_intensity": 8, "raman_active": false, "kinetic_energy": "O 89%", "motion": "stretches Nb–O"}, {"frequency_cm-1": 849, "symmetry": "B3g", "relative_intensity": null, "raman_active": true, "kinetic_energy": "O 84%, Nb 15%", "motion": "stretches Nb–O"}, {"frequency_cm-1": 889, "symmetry": "Ag", "relative_intensity": null, "raman_active": true, "kinetic_energy": "O 96%", "motion": "stretches Nb–O"}, {"frequency_cm-1": 915, "symmetry": "B2u (∥ b)", "relative_intensity": 34, "raman_active": false, "kinetic_energy": "O 90%", "motion": "stretches Nb–O"}, {"frequency_cm-1": 938, "symmetry": "B1u (∥ c)", "relative_intensity": 21, "raman_active": false, "kinetic_energy": "O 89%", "motion": "stretches Nb–O"}, {"frequency_cm-1": 953, "symmetry": "B3g", "relative_intensity": null, "raman_active": true, "kinetic_energy": "O 88%", "motion": "stretches Nb–O"}, {"frequency_cm-1": 993, "symmetry": "Ag", "relative_intensity": null, "raman_active": true, "kinetic_energy": "O 85%", "motion": "stretches Nb–O"}, {"frequency_cm-1": 1017, "symmetry": "B2u (∥ b)", "relative_intensity": 0, "raman_active": false, "kinetic_energy": "O 89%", "motion": "stretches Nb–O"}]}, "ground_state": {"method": "r²SCAN", "program": "dft", "energy_above_hull_meV_per_atom": 36, "magnetic_order": "none"}, "notes_on_the_results": {"notes": ["The Born charges, as means over directions and each element's atoms, are 1.37 for Li, 5.73 for Nb and −2.32 for O. A line's dipole needn't follow from the mean Born charges, since their principal values run from 0.77 to 2.00 for Li, from 4.01 to 6.73 for Nb and from −5.34 to −0.53 for O.", "The remaining notes are on the crystal's structure and ground state.", "The crystal lies 36 meV per atom above another structure of this formula, a measured one (COD 9015591) in space group P2_1/c."]}, "run_times": {"this_property": ["r²SCAN DFPT Γ-point phonons, permittivity and Born charges with their ground state (24 atoms, 36 k-points, further k-points of its own for the field's response): 49 s on 16 vCPUs (AMD EPYC)."]}}